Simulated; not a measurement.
{"series": "Crystals in R-3m with 3 Rh, 2 S and 1+1 X in the primitive cell: Hall coefficients", "what_changes": "the element X, and at times its site or the structure's type", "about": "These values are gathered from the members' own records, and the series may have further members that aren't given here. A pair of members is compared in the methods that have both. The methods disagree on it if two put it in opposite orders, each by more than any stated margin, and it's otherwise too close to tell if one is within that margin. Signs are counted likewise. A percentage is null where the mean size is within the margin. Agreement between methods doesn't show that they're right.", "quantities": [{"quantity": "the mean weak-field Hall coefficient at 295 K, for equal mean free paths, in 1e-10 m³/C", "methods_and_checks": ["Plane-wave PAW DFT, on perfect crystals at zero pressure, some of which may really be disordered, or stable only at another pressure or temperature. The main method is r²SCAN. Every method takes the main one's 0 K lattice. The transport is semiclassical, and the scattering isn't calculated: all states are assumed to have equal paths. The mean is a third of the Hall tensor's trace, and is negative for electrons. Our Hall coefficients missed their lab check, which was fixed beforehand for equal paths. In 15 nonmagnetic compounds at room temperature, two of them silicides and none an aluminide, the main method's differed from the measured ones by a median 59%, with one sign wrong, and 5 of 14 elements' signs were wrong too. For equal times the compounds' differed by 57%, with no sign wrong. With the phonons' own scattering they differed by 39%, with no sign wrong, in the 14 that gave a value. Most of the measurements are of films or were read off figures, and three doubtful ones were left out. Other studies of three of our worst misses, which we looked for only afterwards, differ from those used by up to tenfold and lie nearer to ours, so these figures may overstate our errors up to twofold."], "members": [{"member": "Rh3In2S2 (R-3m)", "r²SCAN": 5.18, "PBEsol": 4.94, "LAK": 5.3, "HSE06": 5.38, "r²SCAN with spin–orbit coupling": 5.17}, {"member": "Rh3Tl2S2 (R-3m)", "note": "In HSE06 the program warned of a possible lower state, with a gap or unpaired spins, though true metals can get that warning too. None was searched for.", "r²SCAN": 5.56, "PBEsol": 5.46, "LAK": 4.88, "HSE06": 4.99, "r²SCAN with spin–orbit coupling": 5.42}, {"member": "Rh3Pb2S2 (R-3m)", "note": "In HSE06 the program warned of a possible lower state, with a gap or unpaired spins, though true metals can get that warning too. None was searched for.", "r²SCAN": -5.34, "PBEsol": -5.09, "LAK": -4.69, "HSE06": -2.07, "r²SCAN with spin–orbit coupling": -4.77}], "agreement": {"margin": 0.05, "all methods": {"on_each_member's_sign": {"agree": 3, "disagree": 0}, "on_each_pair's_order": {"agree": 2, "disagree": 1}}, "PBEsol against r²SCAN": {"on_each_member's_sign": {"agree": 3, "disagree": 0}, "on_each_pair's_order": {"agree": 3, "disagree": 0}, "mean_difference": -0.03, "mean_absolute_difference_as_percent_of_the_mean_size": 3.7, "mean_absolute_difference_in_changes_between_members_as_percent_of_their_mean_size": 4.5}, "LAK against r²SCAN": {"on_each_member's_sign": {"agree": 3, "disagree": 0}, "on_each_pair's_order": {"agree": 2, "disagree": 1}, "mean_difference": 0.03, "mean_absolute_difference_as_percent_of_the_mean_size": 9.0, "mean_absolute_difference_in_changes_between_members_as_percent_of_their_mean_size": 12.2}, "HSE06 against r²SCAN": {"on_each_member's_sign": {"agree": 3, "disagree": 0}, "on_each_pair's_order": {"agree": 2, "disagree": 1}, "mean_difference": 0.967, "mean_absolute_difference_as_percent_of_the_mean_size": 25.1, "mean_absolute_difference_in_changes_between_members_as_percent_of_their_mean_size": 35.2}, "r²SCAN with spin–orbit coupling against r²SCAN": {"on_each_member's_sign": {"agree": 3, "disagree": 0}, "on_each_pair's_order": {"agree": 3, "disagree": 0}, "mean_difference": 0.14, "mean_absolute_difference_as_percent_of_the_mean_size": 4.5, "mean_absolute_difference_in_changes_between_members_as_percent_of_their_mean_size": 6.5}}}, {"quantity": "the mean weak-field Hall coefficient at 295 K, for equal relaxation times, in 1e-10 m³/C", "methods_and_checks": ["Plane-wave PAW DFT, on perfect crystals at zero pressure, some of which may really be disordered, or stable only at another pressure or temperature. The main method is r²SCAN. Every method takes the main one's 0 K lattice. The transport is semiclassical, and the scattering isn't calculated: all states are assumed to have equal times. The mean is a third of the Hall tensor's trace, and is negative for electrons. Our Hall coefficients missed their lab check, which was fixed beforehand for equal paths. In 15 nonmagnetic compounds at room temperature, two of them silicides and none an aluminide, the main method's differed from the measured ones by a median 59%, with one sign wrong, and 5 of 14 elements' signs were wrong too. For equal times the compounds' differed by 57%, with no sign wrong. With the phonons' own scattering they differed by 39%, with no sign wrong, in the 14 that gave a value. Most of the measurements are of films or were read off figures, and three doubtful ones were left out. Other studies of three of our worst misses, which we looked for only afterwards, differ from those used by up to tenfold and lie nearer to ours, so these figures may overstate our errors up to twofold."], "members": [{"member": "Rh3In2S2 (R-3m)", "r²SCAN": 7.34, "PBEsol": 7.1, "LAK": 7.35, "HSE06": 7.0, "r²SCAN with spin–orbit coupling": 7.4}, {"member": "Rh3Tl2S2 (R-3m)", "note": "In HSE06 the program warned of a possible lower state, with a gap or unpaired spins, though true metals can get that warning too. None was searched for.", "r²SCAN": 6.73, "PBEsol": 6.88, "LAK": 5.65, "HSE06": 6.41, "r²SCAN with spin–orbit coupling": 6.45}, {"member": "Rh3Pb2S2 (R-3m)", "note": "In HSE06 the program warned of a possible lower state, with a gap or unpaired spins, though true metals can get that warning too. None was searched for.", "r²SCAN": -4.07, "PBEsol": -4.23, "LAK": -2.77, "HSE06": -0.893, "r²SCAN with spin–orbit coupling": -3.12}], "agreement": {"margin": 0.05, "all methods": {"on_each_member's_sign": {"agree": 3, "disagree": 0}, "on_each_pair's_order": {"agree": 3, "disagree": 0}}, "PBEsol against r²SCAN": {"on_each_member's_sign": {"agree": 3, "disagree": 0}, "on_each_pair's_order": {"agree": 3, "disagree": 0}, "mean_difference": -0.0833, "mean_absolute_difference_as_percent_of_the_mean_size": 3.0, "mean_absolute_difference_in_changes_between_members_as_percent_of_their_mean_size": 3.4}, "LAK against r²SCAN": {"on_each_member's_sign": {"agree": 3, "disagree": 0}, "on_each_pair's_order": {"agree": 3, "disagree": 0}, "mean_difference": 0.0767, "mean_absolute_difference_as_percent_of_the_mean_size": 13.2, "mean_absolute_difference_in_changes_between_members_as_percent_of_their_mean_size": 20.9}, "HSE06 against r²SCAN": {"on_each_member's_sign": {"agree": 3, "disagree": 0}, "on_each_pair's_order": {"agree": 3, "disagree": 0}, "mean_difference": 0.839, "mean_absolute_difference_as_percent_of_the_mean_size": 21.2, "mean_absolute_difference_in_changes_between_members_as_percent_of_their_mean_size": 30.8}, "r²SCAN with spin–orbit coupling against r²SCAN": {"on_each_member's_sign": {"agree": 3, "disagree": 0}, "on_each_pair's_order": {"agree": 3, "disagree": 0}, "mean_difference": 0.243, "mean_absolute_difference_as_percent_of_the_mean_size": 7.1, "mean_absolute_difference_in_changes_between_members_as_percent_of_their_mean_size": 10.8}}}, {"quantity": "the transverse magnetoresistance at 295 K, in 10 T and for a path of 10 nm, in %", "methods_and_checks": ["Plane-wave PAW DFT, on perfect crystals at zero pressure, some of which may really be disordered, or stable only at another pressure or temperature. The main method is r²SCAN. Every method takes the main one's 0 K lattice. The transport is semiclassical, and the scattering isn't calculated: all states are assumed to have equal paths. It's a mean over three axes at right angles, and has no lab check."], "members": [{"member": "Rh3In2S2 (R-3m)", "r²SCAN": 0.39, "PBEsol": 0.4, "LAK": 0.38, "HSE06": 0.31, "r²SCAN with spin–orbit coupling": 0.38}, {"member": "Rh3Tl2S2 (R-3m)", "note": "In HSE06 the program warned of a possible lower state, with a gap or unpaired spins, though true metals can get that warning too. None was searched for.", "r²SCAN": 0.4, "PBEsol": 0.42, "LAK": 0.49, "HSE06": 0.42, "r²SCAN with spin–orbit coupling": 0.45}, {"member": "Rh3Pb2S2 (R-3m)", "note": "In HSE06 the program warned of a possible lower state, with a gap or unpaired spins, though true metals can get that warning too. None was searched for.", "r²SCAN": 1.6, "PBEsol": 1.8, "LAK": 1.4, "HSE06": 1.1, "r²SCAN with spin–orbit coupling": 1.6}], "agreement": {"margin": 0.01, "all methods": {"on_each_member's_sign": {"agree": 3, "disagree": 0}, "on_each_pair's_order": {"agree": 2, "disagree": 0, "too_close_to_tell": 1}}, "PBEsol against r²SCAN": {"on_each_member's_sign": {"agree": 3, "disagree": 0}, "on_each_pair's_order": {"agree": 2, "disagree": 0, "too_close_to_tell": 1}, "mean_difference": 0.0767, "mean_absolute_difference_as_percent_of_the_mean_size": 9.6, "mean_absolute_difference_in_changes_between_members_as_percent_of_their_mean_size": 15.7}, "LAK against r²SCAN": {"on_each_member's_sign": {"agree": 3, "disagree": 0}, "on_each_pair's_order": {"agree": 2, "disagree": 0, "too_close_to_tell": 1}, "mean_difference": -0.04, "mean_absolute_difference_as_percent_of_the_mean_size": 12.6, "mean_absolute_difference_in_changes_between_members_as_percent_of_their_mean_size": 24.0}, "HSE06 against r²SCAN": {"on_each_member's_sign": {"agree": 3, "disagree": 0}, "on_each_pair's_order": {"agree": 2, "disagree": 0, "too_close_to_tell": 1}, "mean_difference": -0.187, "mean_absolute_difference_as_percent_of_the_mean_size": 25.1, "mean_absolute_difference_in_changes_between_members_as_percent_of_their_mean_size": 43.0}, "r²SCAN with spin–orbit coupling against r²SCAN": {"on_each_member's_sign": {"agree": 3, "disagree": 0}, "on_each_pair's_order": {"agree": 2, "disagree": 0, "too_close_to_tell": 1}, "mean_difference": 0.0133, "mean_absolute_difference_as_percent_of_the_mean_size": 2.5, "mean_absolute_difference_in_changes_between_members_as_percent_of_their_mean_size": 5.0}}}]}